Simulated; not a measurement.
{"formula": "Ta3RuN", "space_group": "Cmcm", "property": "Mössbauer parameters", "of": {"nucleus": "99Ru"}, "method": {"name": "r²SCAN", "program": "dft", "known_error": "In our tests its isomer shifts missed 11 measured ones by 0.06 mm/s on average, of a range of 1.9."}, "notes": ["The parameters are for atoms at rest. Velocities are for the γ ray of 89.4 keV. The coupling is eQVzz, for the excited level's tabulated quadrupole moment Q of +231 mb (Stone, IAEA, INDC(NDS)-0833, 2021).", "The isomer shift is against Ru metal, from the density at the nucleus by a straight line that is fitted to the measured shifts of 11 sites. Four of those are complex ions, which we calculated in salts of our own choice. We haven't compared this nucleus's calculated couplings with measured ones.", "Spin–orbit coupling is left out, which can move the gradients at and beside Ta. In our tests it moved some heavy elements' by next to nothing, and Bi's in Bi₂Se₃ by over half.", "Where the asymmetry is near 1, the signs and Vzz's axis say little."], "values": {"sites": {"Ru": {"isomer_shift_mm_per_s": 0.11, "quadrupole_coupling_mm_per_s": -0.71, "Vzz_1e21_V_per_m2": -9.2, "asymmetry": 0.81, "Vzz_axis": "along c"}}}, "structure": {"cell": {"a": 3.077, "b": 11.025, "c": 8.52}, "sites": [["Ta", "4c", 0, 0.0426, 0.25], ["Ta", "8f", 0, 0.3682, 0.0487], ["Ru", "4c", 0, 0.746, 0.25], ["N", "4a", 0, 0, 0]], "relaxed_in": "r²SCAN", "starting_structure": "a calculated one from the Alexandria database"}, "ground_state": {"method": "r²SCAN", "program": "dft", "energy_above_hull_meV_per_atom": 79, "magnetic_order": "none"}, "notes_on_the_results": {"notes": ["By Löwdin's projections, Ru's d orbitals hold 7.30 electrons, and dxy + dx²−y² − (dxz + dyz)/2 − dz² is −0.05, with z along the axis of Vzz. These counts move charge from anions to cations, so they compare only between sites with like neighbours, and to about 0.03 electron. A positive imbalance makes Vzz more positive, but uneven p orbitals, which aren't counted, often outweigh it."]}, "run_times": {"this_property": ["r²SCAN single point with electric field gradients, 2 runs (10 atoms): 14 s (1,500 k-points) and 25 s (2,880 k-points) on 16 vCPUs (AMD EPYC).", "r²SCAN single point (10 atoms, 648 k-points): 40 s on 4 vCPUs (AMD EPYC).", "Together these used 13 vCPU-minutes."]}}